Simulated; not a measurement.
{"formula": "Rb3Mn2Cl4F3", "space_group": "Imm2", "property": "magnetic ordering temperature, exchange couplings and magnons", "method": {"name": "r²SCAN+U (U = 1.7 eV on Mn) fit to collinear orders' energies, with a classical Monte Carlo", "program": "The DFT code and UppASD 6.0.2", "known_error": "On oxides and fluorides with a U it was mostly too low, and came within a quarter of the measured ordering temperature for 7 of 9 in our first test but only 1 of 11 in a second, where it gave 0.1 to 2 times the measured one, and it was far too high for a ferromagnetic iodide."}, "notes": ["The couplings are from the energies of collinear orders, with the relaxed crystal held. 16 runs were made, in cells of up to 24 atoms. The k-meshes have 20 to 48 points.", "The Curie–Weiss temperature is much rougher than an ordering temperature, and can have the wrong sign where couplings compete.", "A coupling's neighbours are the number of such pairs that an atom of its first site has, on average.", "With the same couplings, quantum spins S would have mean-field and Curie–Weiss temperatures (S + 1)/S times as large as these classical ones.", "With a U the couplings and magnons may still be too strong. Classical spins order too low, which can hide that in the temperature.", "The remaining notes are on the crystal's structure and ground state.", "In our tests on five chlorides and bromides, the gap in r²SCAN with a U was up to 1.5 eV too narrow. We have tested no fluoride, whose gap may be several eV too narrow.", "r²SCAN+U can choose the wrong magnetic order, or give one to a crystal that really has none."], "caution": "Some of these results are doubtful; see the notes after them.", "values": {"neel_temperature_K": 43, "mean_field_temperature_K": 86, "curie_weiss_temperature_K": -93, "model_keeps_the_order": true, "magnon_bandwidth_meV": 8.9, "fastest_magnon_speed_km_per_s": 5.1, "mean_spins_with_what_they_induce_μB": {"Mn": 5.0}, "chief_couplings": [{"pair": "Mn–Mn", "distance_Å": 4.23, "neighbours": 2, "spins": "opposed", "J_meV": -3.16}, {"pair": "Mn–Mn", "distance_Å": 4.26, "neighbours": 1, "spins": "opposed", "J_meV": -4.57}, {"pair": "Mn–Mn", "distance_Å": 5.16, "neighbours": 2, "spins": "opposed", "J_meV": -6.15}, {"pair": "Mn–Mn", "distance_Å": 6.0, "neighbours": 2, "spins": "parallel", "J_meV": -0.11}, {"pair": "Mn–Mn", "distance_Å": 6.67, "neighbours": 4, "spins": "parallel", "J_meV": -0.14}, {"pair": "Mn–Mn", "distance_Å": 6.69, "neighbours": 2, "spins": "parallel", "J_meV": -0.09}]}, "structure": {"cell": {"a": 4.232, "b": 25.588, "c": 5.158}, "sites": [["Rb", "2a", 0, 0, 0], ["Rb", "4d", 0, 0.1844, 0.0857], ["Mn", "4d", 0, 0.4168, 0.0824], ["Cl", "4d", 0, 0.3138, 0.0874], ["Cl", "4d", 0, 0.4107, 0.5914], ["F", "2b", 0, 0.5, 0.1077], ["F", "4d", 0, 0.0814, 0.597]], "relaxed_in": "r²SCAN+U (U = 1.7 eV on Mn)", "starting_structure": "a calculated one from the Alexandria database"}, "ground_state": {"method": "r²SCAN+U", "program": "dft", "energy_above_hull_meV_per_atom": 34, "magnetic_order": "antiferromagnetic"}, "notes_on_the_results": {"notes": ["They are fitted to E = −Σ J e·e over pairs of unit vectors, so a positive J favours parallel spins. There are 8 couplings, out to 9.2 Å, which take in those of longer bonds. Of the couplings, 2 are too small to tell from none, and taken as none. The fit has no separate term for one bond within that reach, at 8.46 Å, so its coupling is either missing or taken in by others. The fit misses the energies by 0.02 meV per spin, where those energies span 23 meV per spin.", "All of one atom's couplings add up to: Mn +22.2 meV. In such a sum each counts as positive where it favours this order. In the model, parallel spins lie 23 meV per spin above this order, with the structure held.", "In the model this order is stable against every small turn, so no spiral, canting or other order lies lower.", "In one direction its order has next to no stiffness, since its layers or chains are hardly coupled or since couplings cancel, and a lone layer or chain of such spins never quite orders. So the Monte Carlo's figure is only an estimate: the temperature at which the order spreads across the finite sample that was simulated, or across one of its layers. Whether and where the real crystal orders would depend on its anisotropy and on quantum fluctuations, which are left out.", "The magnons are from linear spin-wave theory without anisotropy. The long waves' speed in the slowest direction couldn't be settled."]}, "run_times": {"this_property": ["r²SCAN+U single point, 11 runs (24 atoms, spin-polarised): from 9 s to 35 s (both of those: 25 k-points) on 16 vCPUs, summing to 3.5 min.", "r²SCAN+U single point, 5 runs (spin-polarised): from 27 s (12 atoms, 48 k-points) to 53 s (24 atoms, 24 k-points) on 4 vCPUs (Intel Xeon), summing to 3.4 min.", "UppASD, classical Heisenberg Monte Carlo temperature scan with the model's ground state and spin waves (4 spins and 26 couplings per cell, supercells of some thousands of spins): 26 s on 16 vCPUs (Intel Xeon).", "Together these used 77 vCPU-minutes."]}}